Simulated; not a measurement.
{"formula": "LiMnO4", "space_group": "Cmcm", "property": "spin–orbit splittings at the band edges", "method": {"name": "r²SCAN with spin–orbit coupling", "program": "dft", "known_error": "In our tests on 11 semiconductors with no atom heavier than tellurium, r²SCAN's split-off energies were typically 5% under the measured ones (in Carrier and Wei, arXiv:cond-mat/0403409), while its gaps are usually too narrow, and its spin splittings have had only one test against measurement (Sakano et al., arXiv:1205.3005)."}, "notes": ["The bands, and so the gap, were made self-consistent with spin–orbit coupling, with no atom moved.", "The crystal has an inversion, which with time reversal keeps every level twofold, so no band's spins are split.", "Coordinates of k are in the reciprocal axes of the conventional cell.", "The remaining notes are on the crystal's structure and ground state.", "The gap in r²SCAN is typically 20 to 30% too narrow, by our tests."], "values": {"r²SCAN_gap_without_the_coupling_eV": 1.68, "r²SCAN_gap_with_the_coupling_eV": 1.68, "valence_top_at": "Γ", "conduction_bottom_at": "zone-boundary point k = (0, 1, 0)", "valence_spin_splitting_meV": 0, "valence_spin_splitting_coefficient_α_eV_Å": 0, "conduction_spin_splitting_meV": 0, "conduction_spin_splitting_coefficient_α_eV_Å": 0}, "structure": {"cell": {"a": 5.464, "b": 8.282, "c": 6.301}, "sites": [["Li", "4a", 0, 0, 0], ["Mn", "4c", 0, 0.3581, 0.25], ["O", "8f", 0, 0.2484, 0.0447], ["O", "8g", 0.2409, 0.4702, 0.25]], "relaxed_in": "r²SCAN", "starting_structure": "a measured one from the Crystallography Open Database"}, "ground_state": {"method": "r²SCAN", "program": "dft", "energy_above_hull_meV_per_atom": 146, "magnetic_order": "none"}, "notes_on_the_results": {"notes": ["Without the coupling, neither edge is a threefold level that lies clear of the other bands, so no split-off energy is given."]}, "run_times": {"this_property": ["r²SCAN+SOC single point with band energies (12 atoms, 60 k-points, with a search for the band edges over many further k-points): 12 s on 16 vCPUs (AMD EPYC)."]}}